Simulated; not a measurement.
{"formula": "LiInUSe3", "space_group": "P2_1/m", "property": "magnetic ground state among collinear orders", "method": {"name": "r²SCAN+rVV10", "program": "dft", "known_error": "On compounds of Ce, Yb and the actinides in our tests, it told rightly whether a magnet has a net moment or is an antiferromagnet in 29 of 41, and gave moments to 30 of 43 that have no magnetic order. Its competing phases and elements may have used any of our builds. Put on one zero, their energies agreed within 0.13 meV per atom in nine of ten, but about one magnetic run in fifty ended in another state."}, "notes": ["The moments are spins alone, and a site's is that within a sphere whose radius is about 0.4 of its atom's shortest bond.", "A label such as Se1 counts that element's sites, in the structure's order.", "The values with spin–orbit coupling rest on a further run, with no atom moved and the spins started along c. All the others leave it out. A small change in an actinide's spin doesn't show that the coupling matters little.", "A partly filled 5f shell has several states in r²SCAN, and a calculation can end in one that is up to 0.1 eV per atom above the lowest, with another gap and another ranking of the magnetic orders.", "The moments on uranium are the spins alone, without the orbital moment, which opposes the spin and is usually as large or larger. The real moments on uranium, and their order, may be quite different, or they may vanish.", "r²SCAN puts the filled 5f levels of uranium too high and the empty ones too low, so the real gap may be much wider than r²SCAN's.", "With spin–orbit coupling a gap in r²SCAN+rVV10 is usually too narrow, so it needn't be nearer the real one than the gap without."], "caution": "Some of these results are doubtful; see the notes after them.", "values": {"magnetic_order": "antiferromagnetic", "kind_of_order_is_decided_in_this_method": true, "net_moment_μB_per_formula_unit": 0.0, "site_moments_μB": {"U": [1.98, -1.98], "Se1": [0.04, -0.04], "Se3": [0.04, -0.04]}, "with_spin_orbit": {"sizes_of_spin_moments_μB": {"U": 1.85}}, "without_it_on_the_same_k_points": {"sizes_of_spin_moments_μB": {"U": 1.98}}, "list_of_orders": [{"order": "the ground state's order (spins opposed in none of the U–U pairs at 4.22 Å, all at 4.27 Å, none at 7.29 Å and all at 7.71 Å)", "energy_meV_per_magnetic_atom": -1.9}, {"order": "spins opposed in none of the U–U pairs at 4.22 Å, all at 4.27 Å, all at 7.29 Å and none at 7.71 Å", "energy_meV_per_magnetic_atom": -1.8}, {"order": "spins opposed in none of the U–U pairs at 4.22 Å, all at 4.27 Å, all at 7.29 Å and all at 7.71 Å", "energy_meV_per_magnetic_atom": -1.6}, {"order": "spins opposed in none of the U–U pairs at 4.22 Å, all at 4.27 Å, none at 7.29 Å and none at 7.71 Å", "energy_meV_per_magnetic_atom": -1.6}, {"order": "parallel spins", "energy_meV_per_magnetic_atom": 0}, {"order": "spins opposed in all of the U–U pairs at 4.22 Å, half at 4.27 Å, half at 7.29 Å and half at 7.71 Å", "energy_meV_per_magnetic_atom": 3.4}]}, "structure": {"cell": {"a": 8.752, "b": 4.246, "c": 9.102, "beta": 102.99}, "sites": [["Li", "2e", 0.0792, 0.25, 0.0918], ["In", "2e", 0.1909, 0.25, 0.7389], ["U", "2e", 0.6737, 0.25, 0.6597], ["Se", "2e", 0.1242, 0.25, 0.3793], ["Se", "2e", 0.5549, 0.25, 0.3384], ["Se", "2e", 0.7878, 0.25, 0.9655]], "relaxed_in": "r²SCAN+rVV10", "starting_structure": "a calculated one from the Alexandria database"}, "ground_state": {"method": "r²SCAN+rVV10", "program": "dft", "energy_above_hull_meV_per_atom": 111}, "notes_on_the_results": {"notes": ["By their coarse meshes of k-points, the list's energies can be several meV off.", "Spins are parallel out to 4.25 Å, and opposed in all of the U–U pairs at 4.27 Å. The spins form (101) layers 1.9 to 3.7 Å apart, two up and two down.", "This is the lowest state found from ten collinear starts. The list's distances and energies, per U, are from rougher runs with fewer k-points, on the structure relaxed from parallel spins. With the two compared states relaxed and with the full k-points, this state lies 4.0 meV per U below parallel spins. The list leaves out further states, from +0.3 up. In the list, the state at 0 is a metal.", "The ground state's band edges weren't searched for again with spin–orbit coupling, so its gap with that may be too wide."]}}